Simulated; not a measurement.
{"formula": "PbPt(PO4)2", "space_group": "C2/m", "property": "electric field gradients and quadrupole couplings", "method": {"name": "r²SCAN", "program": "dft", "known_error": "In our tests on 74 crystals, 83 quadrupole couplings of various elements lay typically 10% from the measured ones, and within 25% four times in five, though small ones can be far off."}, "notes": ["The gradients are for atoms at rest. Vzz is the tensor's principal value of largest size. A coupling is the size of eQVzz/h, for the isotope's tabulated quadrupole moment Q (Stone, IAEA, INDC(NDS)-0833, 2021). A site's number counts its element's sites in the structure's order.", "Spin–orbit coupling is left out, which can move the gradients at and beside Pb and Pt. In our tests it moved some heavy elements' by next to nothing, and Bi's in Bi₂Se₃ by over half.", "We haven't compared a gradient at Pb with measurement, so the known error doesn't cover it.", "The remaining notes are on the crystal's structure and ground state.", "In our tests on compounds of Rh, Ir, Pd, Pt or Au with oxygen or a halogen, the gap in r²SCAN was typically 30 to 50% narrower than HSE06's, which may itself be too wide."], "structure": {"cell": {"a": 7.927, "b": 5.197, "c": 7.542, "beta": 93.84}, "sites": [["Pb", "2a", 0, 0, 0], ["Pt", "2c", 0, 0, 0.5], ["P", "4i", 0.37, 0, 0.7076], ["O", "4i", 0.2486, 0, 0.5422], ["O", "4i", 0.305, 0, 0.8911], ["O", "8j", 0.0137, 0.2561, 0.3027]], "relaxed_in": "r²SCAN", "starting_structure": "a calculated one from the Open Quantum Materials Database"}, "values": {"sites": {"Pb": {"Vzz_1e21_V_per_m2": -20.4, "asymmetry": 0.29}, "Pt": {"Vzz_1e21_V_per_m2": null}, "P": {"Vzz_1e21_V_per_m2": -2.93, "asymmetry": 0.13}, "O1": {"Vzz_1e21_V_per_m2": 14.2, "asymmetry": 0.65, "Vzz_axis": "at 27° to its shortest bond (to P)", "isotope": "17O", "quadrupole_coupling_size_MHz": 8.8, "highest_NQR_line_MHz": 2.47}, "O2": {"Vzz_1e21_V_per_m2": 7.92, "asymmetry": 0.32, "Vzz_axis": "towards a neighbouring P", "isotope": "17O", "quadrupole_coupling_size_MHz": 4.91, "highest_NQR_line_MHz": 1.44}, "O3": {"Vzz_1e21_V_per_m2": 12.8, "asymmetry": 0.76, "Vzz_axis": "at 30° to its shortest bond (to P)", "isotope": "17O", "quadrupole_coupling_size_MHz": 7.91, "highest_NQR_line_MHz": 2.18}}}, "ground_state": {"method": "r²SCAN", "program": "dft", "energy_above_hull_meV_per_atom": 0, "magnetic_order": "none"}, "notes_on_the_results": {"notes": ["In 10²¹ V/m², Vzz comes out as −6.67 (asymmetry 0.16) at Pt. That isn't given as a value, since it's what is left of large parts that cancel, on which our codes have disagreed.", "By Löwdin's projections, O1's p orbital along the axis of Vzz holds 1.47 electrons, and the two across it 1.79 each on average; O2's p orbital along the axis of Vzz holds 1.56 electrons, and the two across it 1.76 each on average; O3's p orbital along the axis of Vzz holds 1.48 electrons, and the two across it 1.77 each on average. These counts move charge from anions to cations, so they compare only between sites with like neighbours, and to about 0.03 electron. In our tests such counts followed large changes of a gradient, but not always those of about 10%."]}, "run_times": {"this_property": ["r²SCAN single point with electric field gradients (12 atoms, 256 k-points): 20 s on 4 vCPUs (Intel Xeon).", "r²SCAN single point (12 atoms, 256 k-points): 25 s on 4 vCPUs (Intel Xeon).", "Together these used 3.0 vCPU-minutes."]}}